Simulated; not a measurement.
{"formula": "CuInS2", "space_group": "I-42d", "property": "the phonon spectrum, its stability, and the vibrational entropy and zero-point energy", "method": {"name": "harmonic phonons, starting from the crystal as relaxed in r²SCAN", "program": "dft", "settings": {"functional": "PBEsol"}, "run_in": "PBEsol", "as_run": ["The crystal was first relaxed again in that method, from 21.21 to 20.75 Å³ per atom. There it has lost its gap, so these are the phonons of another electronic state."], "by_quantity": ["standard entropy: PBEsol, harmonic, at 298 K, on the crystal relaxed again in that", "heat capacity: PBEsol, harmonic, at constant volume, at 298 K, on the crystal relaxed again in that", "highest phonon at Γ without LO–TO splitting: PBEsol, harmonic, on the crystal relaxed again in that"], "in_general": "Force constants come from frozen waves, after relaxing the crystal again if the functional is another, and the LO–TO splitting from Born charges. Anharmonicity is left out, so a structure that heat keeps stable can have imaginary modes. Soft modes depend strongly on the cell, and therefore on the functional. Nine in ten simple crystals' entropies lie within 6% of measured ones (76 tests; CRC Handbook; Robie and Hemingway, 1995). The DFT code gives the forces and Born charges. Our own scripts find the force constants and frequencies at the calculated wavevectors. phonopy interpolates between them, and the scripts sum over its modes."}, "notes": ["Dispersion: every mode's frequency in cm⁻¹ along three lines from Γ, in the reciprocal axes of the conventional cell, up to the wave that doubles the primitive cell. A point with * is interpolated."], "values": {"has_no_imaginary_phonon_by_PBEsol": true, "lowest_optical_phonon_at_Γ_(negative_if_imaginary)_by_PBEsol_in_cm⁻¹": 72, "highest_phonon_at_Γ_without_the_LO_shift_by_PBEsol_in_cm⁻¹": 320, "lowest_phonon_among_the_waves_that_double_the_cell_(negative_if_imaginary)_by_PBEsol_in_cm⁻¹": 51, "most_imaginary_phonon_(negative_or_0_if_there_is_none)_by_PBEsol_in_cm⁻¹": 0, "top_of_the_phonon_spectrum_by_PBEsol_in_cm⁻¹": 326, "mean_phonon_frequency_by_PBEsol_in_cm⁻¹": 192, "ratio_of_the_lowest_phonon_gap's_upper_edge_to_its_lower_(1_if_there_is_no_gap)_by_PBEsol": 1.55, "zero-point_energy_by_PBEsol_in_meV_per_atom": 35.7, "vibrational_entropy_at_298_K_by_PBEsol_in_J/(K·mol_of_atoms)": 32.9, "harmonic_heat_capacity_at_298_K_by_PBEsol_in_J/(K·mol_of_atoms)": 22.8}, "structure": {"cell": {"a": 5.521, "c": 11.132}, "sites": [["Cu", "4a", 0, 0, 0], ["In", "4b", 0, 0, 0.5], ["S", "8d", 0.2217, 0.25, 0.125]], "relaxed_in": "r²SCAN", "starting_structure": "a measured one from the Crystallography Open Database"}, "notes_on_the_results": {"notes": ["Harmonic phonons with PBEsol, by frozen waves at 4 distinct wavevectors, interpolated by phonopy from a superlattice that is at least 10 Å across. The crystal was first relaxed again in that method, from 21.21 to 20.75 Å³ per atom. There it has lost its gap, so these are the phonons of another electronic state. The electrons are smeared by 0.15 eV, which weakens any anomaly that comes from the Fermi surface.", "Structure in PBEsol: {\"group\": \"I-42d\", \"cell\": {\"a\": 5.483, \"c\": 11.045}, \"sites\": [[\"Cu\", \"4a\", 0, 0, 0], [\"In\", \"4b\", 0, 0, 0.5], [\"S\", \"8d\", 0.2171, 0.25, 0.125]]} Neighbours: Cu has 4 S at 2.28 Å [CuS₄ tetrahedron, angles 105 to 112°]. In has 4 S at 2.49 Å [InS₄ tetrahedron]. S has 2 Cu at 2.28 Å and 2 In at 2.49 Å. The shortest Cu–In distance is 3.88 Å, Cu–Cu 3.89 Å and In–In 3.89 Å.", "Stability: no mode is imaginary at the wavevectors that were calculated, and the interpolation finds none between them, though it can miss a weak instability to a uniform strain.", "At Γ the optical modes are at 72 (×2), 80, 86 (×2), 94, 146 (×2), 159, 246, 254 (×2), 286, 288, 297 (×2), 305 (×2), 308, 315 and 320 cm⁻¹. The whole spectrum's top is 326 cm⁻¹.", "On the zone's boundary, where a wave doubles the cell, the lowest mode at each point is 51 cm⁻¹ at q = (1/2, 1/2, 0), 56 cm⁻¹ at q = (0, 0, 1) and 57 cm⁻¹ at q = (1/2, 0, 1/2). The softest has 66% of its kinetic energy on In, 20% on S and 15% on Cu. In moves furthest. Here q is in the reciprocal axes of the conventional cell.", "Branches, with each element's share of their kinetic energy: 12 from 0 to 159 cm⁻¹ (44% Cu, 42% In, 13% S); 12 from 246 to 326 cm⁻¹ (87% S). The gap between them is 87 cm⁻¹ wide, and the frequency of its upper edge is 1.55 times that of its lower edge.", "The mean frequency is 192 cm⁻¹. By element it is 119 for Cu, 120 for In and 264 for S. At 298 K the root-mean-square displacement along one axis, averaged over all directions, is 0.125 Å for Cu, 0.105 Å for In and 0.101 Å for S.", "The zero-point energy is 35.7 meV per atom, and the vibrational free energy, with it, is −18 meV per atom at 298 K, −149 at 600 K and −383 at 1000 K. At 298 K the entropy is 32.9 and the heat capacity at constant volume 22.8 J/(K·mol of atoms), which is 92% of 3R. These leave out anharmonicity, thermal expansion and the electrons' part.", "Along (ζ, 0, 0), ζ = 0: 0 (×3), 72 (×2), 80, 86 (×2), 94, 146 (×2), 159, 246, 254 (×2), 286, 288, 297 (×2), 305 (×2), 308, 315, 320; ζ = 1/4*: 37, 42, 65, 68, 75, 77, 82, 87, 93, 145, 146, 156, 253, 256, 260, 283, 288, 292, 296, 302, 304, 317, 320, 323; ζ = 1/2*: 55, 64, 64, 65, 80, 83, 87, 88, 117, 136, 139, 151, 262, 265, 268, 278, 284, 288, 292, 299, 315, 318, 325, 325; ζ = 3/4*: 59, 64, 65, 68, 72, 76, 77, 81, 123, 126, 145, 153, 265, 268, 275, 276, 283, 293, 296, 298, 315, 315, 320, 321; ζ = 1: 56 (×2), 66 (×2), 67 (×2), 77 (×2), 119 (×2), 154 (×2), 265 (×2), 275 (×2), 294 (×2), 301 (×2), 306 (×2), 318 (×2).", "Along (ζ, ζ, 0), ζ = 0: as above; ζ = 1/8*: 25, 29, 50, 72, 74, 77, 82, 88, 93, 146 (×2), 157, 250, 255, 257, 285, 287, 295, 298, 301, 304, 314, 318, 321; ζ = 1/4*: 43, 55, 62, 69, 73, 83, 84, 88, 90, 146, 146, 153, 255, 260, 261, 280, 286, 292, 296, 299, 307, 319, 320, 322; ζ = 3/8*: 52, 53, 59, 65, 69, 70, 78, 90, 118, 146, 147, 148, 259, 262, 265, 275, 288, 290, 295, 297, 313, 316, 317, 322; ζ = 1/2: 51 (×2), 56 (×2), 63 (×2), 86 (×2), 136 (×2), 147 (×2), 261 (×2), 269 (×2), 289 (×2), 298 (×2), 311 (×2), 320 (×2).", "Along (0, 0, ζ), ζ = 0: as above; ζ = 1/4*: 18 (×2), 34, 72 (×2), 79, 83 (×2), 92, 147 (×2), 157, 250, 256 (×2), 288, 288, 296 (×2), 305 (×2), 307, 315, 321; ζ = 1/2*: 34 (×2), 65, 70 (×2), 78 (×2), 79, 87, 149, 150 (×2), 258, 260 (×2), 287, 295, 295 (×2), 303 (×2), 305, 315, 323; ζ = 3/4*: 49 (×2), 67 (×2), 72 (×2), 75, 81, 96, 136, 153 (×2), 264 (×2), 267, 282, 294 (×2), 302 (×2), 302, 305, 315, 322; ζ = 1: 56 (×2), 66 (×2), 67 (×2), 77 (×2), 119 (×2), 154 (×2), 265 (×2), 275 (×2), 294 (×2), 301 (×2), 306 (×2), 318 (×2)."]}, "run_times": {"this_calculation": ["PBEsol single point, 3 runs (8 atoms): from 5 s (75 k-points) to 19 s (600 k-points) on 4 vCPUs, summing to 39 s.", "PBEsol single point, 31 runs: from 9 s (8 atoms, 600 k-points) to 51 s (16 atoms, 300 k-points) on 16 vCPUs, summing to 14 min.", "PBEsol relaxation (8 atoms, 245 k-points, 5 steps): 38 s on 4 vCPUs (AMD EPYC).", "phonopy, phonon spectrum and thermal properties from given force constants (8 atoms): 2 s on 4 vCPUs (Intel Xeon).", "phonopy, phonon dispersion from given force constants (8 atoms): 2 s on 4 vCPUs (Intel Xeon).", "Together these used 3.8 vCPU-hours."]}}